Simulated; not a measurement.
{"formula": "SrAs", "space_group": "P-6m2", "property": "piezoelectric response", "method": {"name": "r²SCAN+rVV10, from the Berry phases and stresses of strained cells, the Born charges and the vibrations at Γ, at 0 K, with the response to a field in r²SCAN", "program": "dft", "known_error": "In our tests of r²SCAN on three crystals like wurtzite, d₃₃ was 2 to 20% from the measured one, and a soft crystal's coefficients, or those whose electrons' and atoms' parts largely cancel, can be much further off."}, "notes": ["The coefficients are the independent ones of one domain, in Voigt's notation, with x along a and y in the plane of a and b. e is for a held strain, and d for a free crystal. Both change sign in the inverted crystal."], "caution": "Some of these results are doubtful; see the notes after them.", "structure": {"cell": {"a": 4.836, "c": 6.056}, "sites": [["Sr", "1a", 0, 0, 0], ["Sr", "1d", "1/3", "2/3", 0.5], ["As", "2i", "2/3", "1/3", 0.2167]], "relaxed_in": "r²SCAN+rVV10", "starting_structure": "a calculated one from the Alexandria database"}, "values": {"largest_longitudinal_e_C_per_m2": 0.18, "largest_longitudinal_d_pC_per_N": 3.8, "largest_shear_d_pC_per_N": 7.5, "size_of_hydrostatic_d_pC_per_N": 0.0, "largest_longitudinal_g_mV_m_per_N": 44.6, "largest_thickness_coupling_k2_percent": 0.4, "largest_shear_thickness_coupling_k2_percent": 1.6, "largest_clamped_film_e31f_C_per_m2": 0.25, "largest_harvesting_figure_GPa": 0.78, "e_C_per_m2": {"e22": -0.18}, "d_pC_per_N": {"d22": -3.8}, "elastic_constants_GPa": {"C11": 85.1, "C12": 38.4, "C13": 14.8, "C33": 79.5, "C44": 25.4}}, "ground_state": {"method": "r²SCAN+rVV10", "program": "dft", "energy_above_hull_meV_per_atom": 31, "magnetic_order": "none"}, "notes_on_the_results": {"notes": ["Those differ slightly, which adds to the error of any difference between the runs, and can by itself fail a check.", "The longitudinal e is largest in size along the lattice's [1 −1 0], at −0.18 C/m². Of that, +0.01 comes from the electrons with the atoms held, and −0.19 from the atoms' shifts, to which the vibration at 178 cm⁻¹ (56% Sr and 44% As, by kinetic energy) gives −0.30.", "A plate's most nearly longitudinal thickness vibration has a coupling k² of up to 0.4%, with the plate's normal along the lattice's [1 −1 0]. Along it, the static permittivity with the cell held is 9.4, and the stiffness against stretching is 85 GPa. A shear thickness vibration's k² is up to 1.6%, with the normal along a. Its motion is along (x, y, z) = (0.00, 1.00, 0.00), with an e of 0.18 C/m² in size and a stiffness at zero field of 23.3 GPa. The static permittivity along that normal is 9.4.", "In a film that its substrate holds in the plane, the transverse coefficient e₃₁,f, which is the charge on its faces for a stretch in the plane, is up to 0.25 C/m² in size, with the film's normal along the lattice's [1 −1 0]. With that normal, e₃₁,f is +0.25 C/m² for a stretch along (x, y, z) = (0.50, 0.87, 0.00), against +0.03 for one across that. Of the +0.25, −0.01 comes from the electrons with the atoms held, and +0.26 from the atoms' shifts, to which the vibration at 178 cm⁻¹ (56% Sr and 44% As, by kinetic energy) gives +0.43. The harvesting figure e₃₁,f²/ε is up to 0.78 GPa, with the normal along the lattice's [1 −1 0], where the film's relative permittivity is 9.4.", "In size, the largest longitudinal d is 3.8 pC/N, along the lattice's [1 −1 0]. The largest voltage coefficient g of a plate with electrodes on its faces, which is d over the free crystal's permittivity, both along its normal, is 44.6 mV m/N, along the lattice's [1 −1 0]. The largest shear coefficient of any cut is 7.5 pC/N in size, with the field along a, and the shear in a plane that contains the field. The crystal isn't polar, so an equal pressure on all sides gives no polarisation.", "The remaining notes are on the crystal's structure and ground state.", "The crystal lies 31 meV per atom above another structure of this formula, one from the Materials Project in space group P-62m.", "In r²SCAN+rVV10, a gap as narrow as this crystal's is often half the real one, or less."]}, "run_times": {"this_property": ["r²SCAN+rVV10 finite-difference Γ-point phonons with their ground state (4 atoms, 245 k-points): 17 s on 16 vCPUs (Intel Xeon).", "r²SCAN DFPT permittivity and Born charges with their ground state (4 atoms, 245 k-points, 2,156-point k-mesh for the density and further k-points of its own for the field's response): 4.0 min on 4 vCPUs (Intel Xeon).", "r²SCAN+rVV10 single point with Berry-phase polarisation, 4 runs (4 atoms, 294 k-points): 8 to 19 s each on 4 vCPUs (Intel Xeon), summing to 55 s.", "r²SCAN+rVV10 single point with Berry-phase polarisation (4 atoms, 294 k-points): 18 s on 4 vCPUs (Intel Xeon).", "Together these used 25 vCPU-minutes."]}}